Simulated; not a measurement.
{"formula": "Gd6UO12", "space_group": "R-3", "property": "refractive index and optical absorption", "method": {"name": "r²SCAN by independent particles, moved to HSE06's gap, without excitons, local fields, phonons or spin–orbit coupling", "program": "dft", "known_error": "We have no test on magnets, and in our tests on 54 other crystals with direct gaps over 1.2 eV, it missed the refractive index measured below the gap by 3% on average."}, "notes": ["Spin–orbit coupling, which is left out, narrows the band gap by an estimated 0.13 eV, and may move the onsets by as much.", "The onsets share the error of HSE06's gap. In our three tests on gaps that end in an empty f level, HSE06 without spin–orbit coupling lay 0 to 1.1 eV above the measured optical gap.", "Coordinates of k are in the reciprocal axes of the conventional cell.", "The remaining notes are on the crystal's structure and ground state.", "The gap in r²SCAN is typically 20 to 30% too narrow, by our tests.", "With spin–orbit coupling a gap in r²SCAN is usually too narrow, so it needn't be nearer the real one than the gap without.", "r²SCAN can choose the wrong magnetic order, or give one to a crystal that really has none."], "values": {"refractive_index_at_long_wavelengths": 2.01, "electronic_permittivity": 4.05, "refractive_index_at_589_nm": 2.05, "refractive_index_at_589_nm_by_polarisation": {"across c": 2.07, "along c": 2.02}, "birefringence_at_long_wavelengths": 0.046, "birefringence_at_589_nm": 0.049, "abbe_number": 36, "onset_of_direct_absorption_at_1_per_μm_eV": 4.36, "onset_above_band_gap_eV": 0.76, "onset_of_direct_absorption_at_10_per_μm_eV": 5.01, "direct_absorption_at_589_nm_per_μm": 0, "efficiency_of_an_ideal_solar_cell_0.5_μm_thick_by_direct_absorption_percent": 0.2}, "structure": {"cell": {"a": 10.075, "c": 9.522}, "sites": [["Gd", "18f", 0.0399, 0.2524, 0.6427], ["U", "3a", 0, 0, 0], ["O", "18f", 0.0321, 0.2217, 0.3991], ["O", "18f", 0.0378, 0.1947, 0.8889]], "relaxed_in": "r²SCAN", "starting_structure": "a guess, made by putting other elements into another crystal's structure, and relaxing or resizing it with learned potentials"}, "ground_state": {"method": "r²SCAN", "program": "dft", "energy_above_hull_meV_per_atom": 0, "magnetic_order": "antiferromagnetic"}, "notes_on_the_results": {"notes": ["Every transition is moved up by 1.65 eV, which makes the least direct gap 3.64 eV, as in HSE06. The band gap in HSE06 is 3.60 eV, and without phonons nothing is absorbed between the two.", "The transition across r²SCAN's least direct gap, at a point near k = (0.52, 0.25, 0.1), is forbidden or nearly so: its Kane energy 2|p|²/m is under 0.01 eV. No transition at that point up to 3.0 eV higher has a mean Kane energy of 1 eV.", "Direct absorption that is under 1 per μm, but can still matter in a thick piece, begins at the least direct gap of 3.64 eV.", "Some polarisation reaches 1 per μm at 4.08 eV, and at 4.37 eV all of them do, a spread of 0.29 eV. By axis, it is first reached at 4.37 eV across c and 4.08 eV along c. In between, the strongest absorption falls back to 0.67 per μm, at 4.16 eV.", "Up to 11 eV, the mean ε₂, smoothed by 0.1 eV, has peaks of 1.6 at 5.5 eV and 4.9 at 9.6 eV.", "In a magnet one shift for all transitions is crude, and those within an ion's own shell, which colour many such crystals, are missing. If p, d or f levels of uranium form a band edge, spin–orbit coupling mixes them, which can brighten a weak or forbidden transition, though not one that parity forbids, and can shrink the spread between polarisations. r²SCAN misplaces the f levels of Gd and uranium, so the transitions from or to them are unreliable."]}, "run_times": {"this_property": ["HSE06 single point with band energies (19 atoms, 28 k-points, bands at 3 k-points, spin-polarised): 4.1 min on 16 vCPUs (Intel Xeon).", "r²SCAN single point with independent-particle optics, 2 runs (19 atoms, 160 k-points, spin-polarised): 1.7 min (1 k-point for the optics, 112 empty bands) and 12 min (143 empty bands, k·p interpolation between the k-points) on 16 vCPUs.", "Together these used 4.8 vCPU-hours."]}}